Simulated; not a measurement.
{"formula": "YFe2", "space_group": "R3m", "property": "relaxed structure and ground state", "method": {"name": "B3LYP", "program": "dft", "in_general": "The crystal is relaxed with density functional theory in a plane-wave PAW code, using B3LYP, a hybrid functional that was fitted to molecules, with a fifth of exact exchange, with spin. DFT starts from a learned potential's guess (PET-MAD or PET-OMat) where that lies near the starting structure, and from the starting structure too where the guess goes far. A few collinear magnetic orders are tried wherever a moment survives, and the relaxation keeps the starting symmetry unless such an order lowers it. All this is at 0 K, for perfectly ordered crystals, without zero-point energy, spin–orbit coupling, a Hubbard U or long-range dispersion forces. Here r²SCAN relaxes each crystal first and searches its magnetic orders. B3LYP then relaxes it again on a coarser k-mesh, and its energy is corrected to the usual mesh by the change that r²SCAN shows between the two. In HSE06, where we tested it, that leaves an error of about 2 meV per atom in an insulator, and up to 20 in a metal. Where both functionals give a crystal no moments and a gap of over 0.15 eV, and r²SCAN shows that the coarser mesh displaces its structure, that is corrected in the same way.", "caveats": ["In a magnetic alloy or element, B3LYP has several states of the d orbitals, and one of lower symmetry may lie below this one. In our tests in HSE06 one did in four of eight such metals, by 0.04 to 0.21 eV per atom."]}, "notes": ["B3LYP began from r²SCAN's result, and ran on a coarser k-mesh. Its energy is corrected to the usual mesh by the change that r²SCAN shows between the two, which in a metal leaves it uncertain by 5 to 20 meV per atom."], "values": {"volume_Å3_per_atom": 18.53, "density_g_per_cm3": 5.99, "formation_energy_eV_per_atom": 0.057, "band_gap_eV": 0.0, "magnetic_order": "ferrimagnetic", "net_spin_moment_μB_per_formula_unit": 0.15, "largest_atomic_spin_moment_μB": 3.05}, "structure": {"cell": {"a": 5.457, "c": 25.868}, "sites": [["Y", "3a", 0, 0, 0], ["Y", "3a", 0, 0, 0.1261], ["Y", "3a", 0, 0, 0.4977], ["Y", "3a", 0, 0, 0.6255], ["Fe", "3a", 0, 0, 0.3152], ["Fe", "3a", 0, 0, 0.815], ["Fe", "9b", 0.1575, 0.8425, 0.3913], ["Fe", "9b", 0.1578, 0.8422, 0.8911]], "relaxed_in": "B3LYP", "starting_structure": "a calculated one from the Materials Project", "before_relaxation": {"space_group": "Fd-3m", "origin_choice": 2, "cell": {"a": 7.349}, "sites": [["Y", "8a", 0.125, 0.125, 0.125], ["Fe", "16d", 0.5, 0.5, 0.5]]}}, "notes_on_the_results": {"notes": ["Relaxed YFe₂: space group R3m, 12 atoms in the primitive cell, 18.53 Å³ per atom, 5.99 g/cm³", "The crystal began in space group Fd-3m with 6 atoms in the primitive cell, and lost some of that symmetry.", "Neighbours: Y1 and Y3 have 12 Fe at 3.11 to 3.19 Å and 4 Y at 3.26 to 3.33 Å. Y2 and Y4 have 12 Fe at 3.04 to 3.25 Å and 4 Y at 3.26 to 3.33 Å. Fe1 and Fe2 have 6 Fe (3 at 2.47 and 3 at 2.87 to 2.88 Å) and 6 Y at 3.18 to 3.21 Å [icosahedron]. Fe3 and Fe4 have 6 Fe at 2.47 to 2.88 Å and 6 Y at 3.04 to 3.25 Å [icosahedron].", "Formation energy: 0.057 eV per atom, from hcp Y (space group P6_3/mmc, antiferromagnetic in the lowest state that our search found in B3LYP, unlike the real metal) and ferromagnetic bcc Fe (space group Im-3m).", "Magnetism: ferrimagnetic, with a net moment of 0.15 μB per formula unit (μ₀M = 0.031 T). Spins are parallel out to 2.58 Å, and opposed in all of the Fe2–Fe3 pairs at 2.87 Å and in none of the Fe4–Fe4 pairs at 2.87 Å. The moments within atomic spheres, whose radii are about 0.4 of each atom's shortest bond and so grow with it, are Y2 0.05, Y3 −0.20, Y1 0.28, Fe4 3.05, Fe3 −3.00, Fe2 2.88, Fe1 −2.84 μB. r²SCAN puts a state with other moments lower, but this is the lowest that B3LYP reached. In r²SCAN itself, the best order whose large Fe spins aren't parallel lies 81 meV per Fe above the state whose large Fe spins are parallel.", "A second start, with a U on the open shells, didn't converge in at least one of the states that were compared. So a lower state may have been missed, which can lie 0.2 eV per atom below this one. In a magnetic alloy or element, B3LYP has several states of the d orbitals, and one of lower symmetry may lie below this one. In our tests in HSE06 one did in four of eight such metals, by 0.04 to 0.21 eV per atom.", "r²SCAN had relaxed the crystal to 16.62 Å³ per atom.", "Band gap (B3LYP): none, so it is a metal."]}, "run_times": {"this_calculation": ["r²SCAN single point, 2 runs (6 atoms, spin-polarised): 6 s (7×7×7 k-mesh, light settings) and 7 s (5×5×5 k-mesh) on 4 vCPUs.", "r²SCAN relaxation, 2 runs (spin-polarised): 8 s (6 atoms, 432 k-points, 6 steps) and 39 s (12 atoms, 196 k-points, 7 steps) on 4 vCPUs (AMD EPYC 9R45).", "r²SCAN relaxation (12 atoms, 245 k-points, spin-polarised, 6 steps): 30 s on 16 vCPUs (Intel Xeon).", "r²SCAN single point, 13 runs: from 4 s (6 atoms, 7×7×7 k-mesh, light settings) to 64 s (12 atoms, 500 k-points, spin-polarised) on 4 vCPUs, summing to 3.5 min.", "r²SCAN single point (12 atoms, 500 k-points, spin-polarised): 32 s on 16 vCPUs (Intel Xeon).", "B3LYP single point, 3 runs (spin-polarised): from 46 s (6 atoms, 128 k-points) to 15 min (12 atoms, 64 k-points) on 16 vCPUs (AMD EPYC), summing to 17 min.", "B3LYP single point, with its SCF unconverged, 2 runs (12 atoms, 64 k-points, spin-polarised): 46 s to 1.9 min each on 16 vCPUs (AMD EPYC).", "B3LYP relaxation, 2 runs (spin-polarised): 99 s (6 atoms, 128 k-points, 4 steps) and 25 min (12 atoms, 64 k-points, 7 steps) on 16 vCPUs (AMD EPYC).", "Together these used 13 vCPU-hours."]}}